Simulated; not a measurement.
{"material": "amorphous ErNbO₄ on Si₃Ge", "family": "amorphous insulators on silicon, germanium and other cubic channels", "design": {"channel": "Si3Ge", "host": "Nb", "guest": "Er", "share": 0.5, "nitrogen": 0}, "what": "band alignment of amorphous ErNbO₄ and Si₃Ge(001), as the mean of 10 stacks", "method": "A stack is periodic, with two abrupt interfaces on Si₃Ge(001), and has no native oxide, interlayer or hydrogen. No fixed charge is added. The insulator has just enough extra anions to take the electrons of the faces' cut bonds. The channel is an unstrained, ordered cell of eight atoms, and not a random alloy. The insulator was melted and quenched between the faces by the learned potential PET-MAD, with every mass set to 25 u, under restraints that keep the channel whole, its back bonds free of anions, the anions apart and the film unpolarised. Then r²SCAN relaxed it for up to about eight steps at one k-point, with the channel's inner planes held, and lined up the two sides by the potentials at their atoms. The insulator's edges are medians over 6 cells of the glass alone, which PET-MAD quenched and r²SCAN relaxed. They are from PBE0 with 1/ε∞ of exact exchange, in one snapshot of PET-MAD's zero-point and 300 K vibrations. The channel's edges are HSE06's at r²SCAN's lattice, with the valence edge raised as spin–orbit coupling raises r²SCAN's. The code is our DFT code, but for the channel's lattice and spin–orbit shift and the glass's ε∞, which are VASP's. VASP is version 6.6.1, in our patched build r9 for the channel, and our patched build r10 for the permittivity. Stacks and cells of the glass are tested by their structures, with limits of our own, and those that fail are left out of the means. A stack fails if no chain of bonds leads through its insulator, if it holds a molecule of N₂, or if it partly crystallised. A cell of the glass fails for either of the last two reasons, and also counts as partly crystallised if neighbouring cations' bond-order vectors q₆ overlap by over 0.5 on average. One with a bond between two anions is also run in r²SCAN on 2×2×2 k-points, and fails unless it has a gap of at least 0.5 eV there. Any that fail several tests are counted under only one. The method's own check against measurements was made without these tests. In 4 of the 6 cells of the glass that count, the conduction edge passes over a different number of empty levels in the snapshot than at rest, so its shift with the vibrations is partly a change of level. PET-MAD gives forces in two ways, as the gradient of its energy and by a quicker direct prediction, which needn't agree with it. The glass alone was quenched with the gradient. The stacks, and the glasses in the method's own check against measurements, were quenched with the direct forces. On average, the middles of the stacks' films are 85% as dense as the glass. The optical permittivity is from r²SCAN in VASP.", "check_against_measurements": {"summary": "This method failed its check, against internal photoemission from one group on 12 channels and photoemission from seven groups on silicon. Between channels, a change in the insulator's conduction edge over the channel's valence edge was 0.68 eV off (root mean square), where 0.5 was allowed and predicting no change gives 0.70. A change of insulator was 0.69 eV off for electrons, against 0.64, and 0.87 for holes, against 0.92. Without silica, both were about twice as far off as predicting no change. Against internal photoemission, the conduction edges of insulators other than silica lay 0.5 eV too low on silicon, on average, and 0.5 eV too high on germanium. Barriers for holes were 0.7 eV too high on average, and Al₂O₃'s and HfO₂'s on silicon 0.9 to 2.3 eV too high. Nine of the alloy channels weren't compared, SiGe among them. The channel's gap, which the barrier for electrons subtracts, is unchecked, as are the density, the permittivity and the bonds.", "properties": {}}, "known_limit": "Where our DFT code holds a lanthanide's 4f shell in the core, it uses pslibrary's PAW files with an added f projector. That projector was set by agreement with VASP, so a repeat in VASP isn't wholly independent.", "caveats": ["The potential feels no long-range field, and it sets where the ions near the interface end up, and so the interface's dipole. Melting eight pairs again in r²SCAN moved their mean barriers by up to 0.7 eV, and the standard errors leave that out.", "A stack has a gap if r²SCAN gives it over 0.3 eV at its one k-point. The others are averaged in, and the mean is unsound if they are the majority.", "The learned potential treated Er as Y. DFT has Er with its 4f shell in the core, so the edges leave out any 4f levels.", "By our own rule, a cell is partly crystallised if its cations' strongest Bragg peak is over half a perfect crystal's. Glassy ones have 0.15 to 0.4 of it, and some lie between.", "The hybrid's gaps of these glasses can miss those of real films by about 2 eV either way. Silica's is 9.9 eV against a measured 8.9 (Afanas'ev and Stesmans, 2000)."], "percent_of_stacks_with_a_gap": 60.0, "channel_gap_ev": 0.915, "values": {"electron_barrier_ev": 0.602, "hole_barrier_ev": 3.715, "insulator_gap_ev": 5.232, "density_g_cm3": 6.29, "optical_permittivity": 4.045}, "standard_errors_of_sampling": {"electron_barrier_ev": 0.164, "hole_barrier_ev": 0.128, "insulator_gap_ev": 0.241, "density_g_cm3": 0.092, "optical_permittivity": 0.06}, "standard_deviation_between_stacks_ev": 0.221, "with_the_glass_edges_from": {"r2scan": {"electron_barrier_ev": -0.032, "hole_barrier_ev": 2.834}, "hse06": {"electron_barrier_ev": 0.353, "hole_barrier_ev": 3.505}, "dielectric_dependent_pbe0_at_rest": {"electron_barrier_ev": 0.702, "hole_barrier_ev": 3.881}}, "tests_of_the_structures": {"stacks": {"calculated": 10, "passed": 10}, "cells_of_the_glass": {"calculated": 6, "passed": 6}}, "definitions": "The barrier for holes is the channel's valence edge less the insulator's, and that for electrons is the insulator's conduction edge less the channel's. By our own rule, the glass's valence edge passes over one filled level for every 20 anions, which in oxides usually puts it 0.2 to 0.7 eV under the highest, and with nitrogen can put it further. Its conduction edge passes over up to as many empty levels that are spread over fewer than ten atoms.", "run_times": ["r²SCAN and HSE06 on the channel's crystal in our DFT code (8 atoms): 120 s on 16 vCPUs (Intel Xeon).", "melt and quench of the insulator on the channel with PET-MAD, 10 runs (218 atoms): 620 to 1,267 s each on 16 vCPUs (AMD EPYC, Intel Xeon).", "r²SCAN relaxation of the stack in our DFT code, 10 runs (218 atoms): 246 to 762 s each on 16 vCPUs (AMD EPYC, Intel Xeon).", "melt, quench and vibrations of the glass with PET-MAD, on its energy's gradient, 6 runs (102 atoms): 3,165 to 3,286 s each on 4 vCPUs (AMD EPYC).", "r²SCAN relaxation of the glass in our DFT code, 6 runs (102 atoms): 200 to 602 s each on 16 vCPUs (AMD EPYC).", "levels of the glass in our DFT code, once with HSE06 and twice with dielectric-dependent PBE0, 6 runs (102 atoms): 244 to 288 s each on 16 vCPUs (AMD EPYC)."]}